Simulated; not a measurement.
{"formula": "Ba2TaN3", "space_group": "Cmcm", "property": "band gap under pressure", "method": {"name": "r²SCAN, from cells of slightly less and more volume with the shape and atoms relaxed, at 0 K", "program": "our DFT code", "known_error": "In our tests of r²SCAN on nine mostly stiff crystals without moments, the gap's dE/d ln V was on average 1.0 eV from the measured one and its dE/dP 7 meV per GPa, though a soft crystal's error per GPa can be many times that."}, "notes": ["The slopes leave out spin–orbit coupling, which can change them.", "The remaining notes are on the crystal's structure and ground state.", "One of its competing phases is an azide, and r²SCAN makes azides too stable beside N₂. So an azide can seem stable though the real one would release energy by giving off N₂.", "The gap in r²SCAN is typically 20 to 30% too narrow, by our tests."], "caution": "Some of these results are doubtful; see the notes after them.", "values": {"gap_slope_with_pressure_meV_per_GPa": -8.8, "gap_slope_with_log_volume_eV": 0.68, "least_direct_gap_slope_with_log_volume_eV": 1.19, "hydrostatic_bulk_modulus_GPa": 77.9}, "structure": {"cell": {"a": 12.112, "b": 6.783, "c": 6.166}, "sites": [["Ba", "8g", 0.154, 0.2842, 0.25], ["Ta", "4c", 0, 0.8219, 0.25], ["N", "4a", 0, 0, 0], ["N", "8g", 0.1348, 0.672, 0.25]], "relaxed_in": "r²SCAN", "starting_structure": "a guess, made by putting other elements into another crystal's structure, and relaxing or resizing it with learned potentials"}, "ground_state": {"method": "r²SCAN", "program": "our DFT code", "energy_above_hull_meV_per_atom": 35, "band_gap_eV": 1.73, "band_gap_with_spin_orbit_eV": 1.73, "magnetic_order": "none"}, "repeats": [{"of": "a calculation under pressure", "report": ["This is VASP's calculation of the response to pressure, in r²SCAN, after the crystal was relaxed again.", "Under pressure: with 2% less and more volume (steps of 0.02 in ln V), and the shape and atoms relaxed, the pressure changes by +1.62 and −1.50 GPa, which is a bulk modulus of 78.0 GPa.", "The r²SCAN gap changes by −16 meV when squeezed and by +12 meV when stretched, so dE/d ln V is 0.70 eV and dE/dP is −8.9 meV per GPa.", "The least direct gap changes by −25 meV when squeezed and by +23 meV when stretched, so its dE/d ln V is 1.20 eV and its dE/dP is −15.4 meV per GPa.", "To allow for noise, this repeat takes a kink 1.5 times as large as a first run would. It may leave a strained cell's shape less fully relaxed, and doesn't refine its search for the band edges."], "run_times": {"this_calculation": ["The learned potential PET-OMat, finite-difference Hessian to precondition DFT's relaxation, 4 runs (12 atoms): 9 to 11 s each on 4 vCPUs (AMD EPYC), summing to 38 s."]}}], "notes_on_the_results": {"notes": ["With 2% less and more volume (steps of 0.02 in ln V), and the shape and atoms relaxed, the pressure changes by +1.62 and −1.50 GPa, which is a bulk modulus of 77.9 GPa. Each 1% of volume changes a by 0.28%, b by 0.38% and c by 0.33%.", "The r²SCAN gap changes by −15 meV when squeezed and by +12 meV when stretched, so dE/d ln V is 0.68 eV and dE/dP is −8.8 meV per GPa.", "The least direct gap changes by −25 meV when squeezed and by +23 meV when stretched, so its dE/d ln V is 1.19 eV and its dE/dP is −15.2 meV per GPa.", "A slope of under 1 eV in the volume is within the method's error, so even its sign is unsure.", "The remaining notes are on the crystal's structure and ground state.", "The crystal lies 35 meV per atom above another structure of this formula, one from the Materials Project in space group C2/c."]}, "run_times": {"this_property": ["Our DFT code, r²SCAN relaxation in a fixed cell, 6 runs (12 atoms, 144 k-points): from 8 s (2 steps) to 13 s (5 steps) on 16 vCPUs, summing to 64 s.", "Our DFT code, r²SCAN single point with band energies, 3 runs (12 atoms, bands at 37 k-points): from 18 s (48 k-points) to 18 s (36 k-points) on 4 vCPUs (Intel Xeon), summing to 54 s.", "Together these used 21 vCPU-minutes."]}}